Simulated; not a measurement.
{"formula": "C32H32Br2N4Pd", "space_group": "P-1", "property": "Bader charges", "method": {"name": "r²SCAN+rVV10, with Bader's analysis of the density", "program": "our DFT code", "known_error": "In our tests on over 100 crystals, our DFT code's and VASP's mean charges of an element differed by 0.01 e in the median, and by about 0.3 e at most, in perchlorates, where our DFT code's match a calculation with all the electrons."}, "notes": ["Sites are numbered by element in the order of the structure's list, and are given only where an element's atoms differ by 0.05 e or more.", "A Bader charge is not an oxidation state: in a salt it's usually smaller, and in an alloy it also counts how the atoms share the space.", "Our own script averages the atoms' charges, and gives any maximum of the density on a bond between two like atoms of a non-metal or metalloid to those atoms.", "The remaining notes are on the crystal's structure and ground state.", "In a crystal of molecules, the gap in r²SCAN+rVV10 was typically 35 to 45% narrower than by G₀W₀ in our tests."], "caution": "The crystal's structure or ground state is in some doubt; see the notes after the results.", "structure": {"cell": {"a": 7.515, "b": 8.935, "c": 11.198, "alpha": 94.86, "beta": 98.6, "gamma": 96.75}, "sites": [["N", "2i", 0.0893, 0.141, 0.7512], ["N", "2i", 0.0937, 0.2057, 0.9576], ["H", "2i", 0.0227, 0.0388, 0.7627], ["H", "2i", 0.0363, 0.3658, 0.0902], ["H", "2i", 0.126, 0.6299, 0.5824], ["H", "2i", 0.0915, 0.2647, 0.2988], ["H", "2i", 0.1129, 0.5739, 0.2892], ["H", "2i", 0.2282, 0.7588, 0.2987], ["H", "2i", 0.2542, 0.3066, 0.1208], ["H", "2i", 0.2824, 0.4368, 0.6814], ["H", "2i", 0.2843, 0.6391, 0.4142], ["H", "2i", 0.3153, 0.6524, 0.1117], ["H", "2i", 0.3029, 0.1, 0.3904], ["H", "2i", 0.29, -0.049, 0.6857], ["H", "2i", 0.3864, 0.944, 0.551], ["H", "2i", 0.4239, 0.7014, 0.7511], ["H", "2i", 0.4364, 0.8075, 0.9621], ["H", "2i", 0.4675, 0.0898, 0.6702], ["Pd", "1a", 0, 0, 0], ["C", "2i", 0.0306, 0.6999, 0.5411], ["C", "2i", 0.0359, 0.7325, 0.422], ["C", "2i", 0.0896, 0.1773, 0.6297], ["C", "2i", 0.0915, 0.241, 0.3923], ["C", "2i", 0.1281, 0.2408, 0.8509], ["C", "2i", 0.1523, 0.3355, 0.0488], ["C", "2i", 0.1732, 0.6733, 0.3525], ["C", "2i", 0.2166, 0.3971, 0.8589], ["C", "2i", 0.2127, 0.1158, 0.5638], ["C", "2i", 0.2291, 0.4567, 0.98], ["C", "2i", 0.2112, 0.1487, 0.4441], ["C", "2i", 0.2875, 0.4832, 0.7746], ["C", "2i", 0.3069, 0.6043, 0.0185], ["C", "2i", 0.3454, 0.0195, 0.6205], ["C", "2i", 0.3665, 0.6312, 0.814], ["C", "2i", 0.3748, 0.6916, 0.9341], ["Br", "2i", 0.2867, 0.0008, 0.1369]], "relaxed_in": "r²SCAN+rVV10", "starting_structure": "a measured one from the Crystallography Open Database"}, "values": {"mean_charges_e": {"N": -1.26, "H": 0.07, "Pd": 0.63, "C": 0.09, "Br": -0.49}, "charges_of_unlike_sites_e": {"N1": -1.33, "N2": -1.19, "H1": 0.44, "H2": 0.06, "H3": 0.04, "H4": 0.04, "H5": 0.02, "H6": 0.04, "H7": 0.08, "H8": 0.06, "H9": 0.02, "H10": 0.06, "H11": 0.06, "H12": 0.03, "H13": 0.02, "H14": 0.05, "H15": 0.1, "H16": 0.04, "C1": -0.04, "C2": 0.0, "C3": 0.36, "C4": -0.06, "C5": 1.21, "C6": 0.33, "C7": -0.03, "C8": -0.04, "C9": 0.0, "C10": -0.04, "C11": -0.05, "C12": -0.03, "C13": -0.01, "C14": -0.01, "C15": -0.04, "C16": -0.03}, "mean_basin_volumes_Å3": {"N": 12.3, "H": 6.6, "Pd": 21.7, "C": 10.2, "Br": 36.2}}, "ground_state": {"method": "r²SCAN+rVV10", "program": "our DFT code", "energy_above_hull_meV_per_atom": 159, "magnetic_order": "none"}, "notes_on_the_results": {"notes": ["The basins leave out 7% of the cell, where the density is under 0.001 electrons per bohr³.", "The remaining notes are on the crystal's structure and ground state.", "The crystal's relaxation moved far from the starting structure."]}, "run_times": {"this_property": ["Our DFT code, r²SCAN+rVV10 single point with Bader charges (71 atoms, 60 k-points): 38 s on 16 vCPUs (AMD EPYC)."]}}